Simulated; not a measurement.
{"material": "amorphous Al₅₉Si₃₃Sr₈ oxide", "family": "silicate glasses and oxynitrides", "design": {"base": "Al", "second": "Si", "second_percent": 33, "third": "Sr", "third_percent": 8, "fourth": null, "fourth_percent": 0, "nitrogen": 0}, "nominal_atomic_percent": {"Al": 22.48, "O": 61.9, "Si": 12.57, "Sr": 3.05}, "method": "One cell of this glass, which learned potentials quenched from the melt and DFT then relaxed. One cell's values scatter about the glass's. Springs kept the hot anions from pairing. So fast a quench leaves more disorder than a real glass has, and the composition may really crystallise or unmix. VASP then calculated the cells in r²SCAN+rVV10 at one k-point, without spin. A cell counts as relaxed if no force is over 0.15 eV/Å. A learned potential proposes how the ions follow a strain or a field, and directions in which it slides are pinned. That can leave one cell's modulus a fifth too high. The moduli are Voigt's averages, an upper bound. Neighbours are counted within 1.32 times the cation's usual distance to its three nearest anions, and their means are over the cations. The mean bond length averages each kind of bond's median. The formation energy is from the elements' crystals and molecules, whose runs had their own cutoff and k-meshes, with no correction. The electrons' responses are plain r²SCAN's. The spectrum is of independent electrons on a finer mesh, with the empty bands raised by HSE06's shift. Tauc's line is fitted where α is 30,000 to 200,000 per cm, and no gap is given where it ends well below the cells' lowest transitions. The index is at 633 nm, from ε∞ in a finite field, with that spectrum's dispersion.", "check_against_measurements": {"summary": "Against measurements on dense films and bulk glasses of oxides and oxynitrides, this method's mean error, and its root-mean-square error in a change, were: density 1% low and 5% (45 cases); Young's modulus 18% low and 21% (29 cases); index 1% high and 3% (34 cases); dielectric constant κ 3% low and 37% (76 cases); Tauc gap 13% low and 23% (31 cases, and 1 with no value). Over amorphous materials of all sorts, they were 1% high and 2% for 50 bond lengths, and 1% high and 13% for 53 coordination numbers. No formation energy or thermal conductivity was compared.", "properties": {"density": {"bar": "met", "least_change_taken_as_resolved": "12%"}, "Young's modulus": {"bar": "missed, with an error in a change of 21% (23% among films), against a bar of 11% and 64% for predicting no change", "least_change_taken_as_resolved": "26%"}, "refractive index": {"bar": "missed, with an error in a change of 4.1% among films, against a bar of 3.5% and 19% for predicting no change", "least_change_taken_as_resolved": "7%"}, "dielectric constant κ": {"bar": "missed, with an error in a change of 37% (45% among films), against a bar of 15% and 90% for predicting no change", "least_change_taken_as_resolved": "45%"}, "Tauc gap": {"bar": "missed, with an error in a change of 23%, against a bar of 9% and 39% for predicting no change", "least_change_taken_as_resolved": "26%"}, "mean bond length": {"bar": "missed, with an error in a change of 2.7% among films, against a bar of 2% and 22% for predicting no change", "least_change_taken_as_resolved": "4%"}, "mean coordination number": {"bar": "missed, with an error in a change of 13% (15% among films), against a bar of 10% and 69% for predicting no change", "least_change_taken_as_resolved": "17%"}}}, "atoms_in_the_cell": {"Al": 22, "O": 62, "Si": 13, "Sr": 3}, "density_g_per_cm3": 3.034, "youngs_modulus_gpa": 105.834, "mean_coordination": 4.553, "mean_bond_length_angstrom": 1.847, "formation_energy_ev_per_atom": -3.166, "static_dielectric_constant": 7.175, "refractive_index": 1.617, "tauc_gap_ev": 6.241, "bulk_modulus_gpa": 94.382, "shear_modulus_gpa": 40.299, "electronic_dielectric_constant": 2.579, "hse06_gap_between_levels_at_gamma_ev": 5.808, "failures": [], "structure_from_the_learned_potential": {"cubic_cell_side_angstrom": 10.67, "positions_angstrom": {"Al": [[5.409, 5.151, 1.79], [8.267, 4.825, 0.347], [6.001, 9.935, 0.126], [1.078, 9.117, 9.336], [1.023, 9.942, 3.858], [8.177, 3.135, 4.342], [7.778, 0.543, 2.381], [5.312, 6.507, 7.503], [1.124, 2.707, 7.972], [2.365, 4.045, 3.997], [2.839, 10.525, 1.193], [5.567, 4.625, 5.194], [9.394, 2.484, 1.505], [5.997, 1.445, 5.236], [1.899, 0.24, 7.005], [6.364, 7.121, 4.139], [9.392, 8.163, 2.58], [3.885, 1.349, 9.347], [10.527, 10.217, 0.902], [2.901, 1.275, 4.068], [0.695, 6.914, 4.905], [10.101, 8.802, 6.723]], "O": [[5.173, 7.991, 3.119], [8.476, 4.887, 4.569], [10.574, 0.68, 4.102], [9.545, 2.753, 5.332], [8.19, 2.325, 2.776], [4.823, 6.124, 9.299], [1.62, 5.397, 5.227], [8.916, 4.796, 1.976], [7.879, 7.015, 3.114], [7.382, 9.784, 9.842], [6.086, 1.63, 6.954], [0.113, 9.271, 2.376], [8.774, 9.202, 7.736], [2.606, 3.824, 0.52], [9.168, 5.675, 9.805], [5.953, 6.334, 5.743], [1.577, 2.604, 4.643], [2.286, 1.494, 8.556], [4.695, 10.368, 9.555], [7.372, 0.528, 4.528], [5.873, 8.02, 0.332], [1.724, 4.968, 2.714], [5.031, 8.301, 7.641], [10.222, 6.686, 3.511], [2.12, 0.091, 5.24], [0.337, 3.034, 1.496], [3.513, 6.242, 7.025], [7.002, 6.74, 8.594], [10.022, 9.69, 9.952], [9.415, 9.308, 5.179], [5.013, 2.622, 9.066], [6.477, 3.108, 4.8], [6.787, 8.656, 5.031], [3.246, 2.734, 2.894], [8.574, 3.091, 10.666], [2.062, 4.124, 7.52], [0.499, 7.435, 9.492], [3.883, 9.169, 1.201], [8.836, 1.032, 8.835], [5.12, 3.54, 1.289], [2.301, 0.149, 2.802], [0.69, 5.547, 0.441], [10.423, 7.103, 6.389], [2.805, 8.549, 9.161], [6.33, 0.256, 1.483], [5.789, 5.38, 3.476], [6.686, 5.595, 0.478], [3.738, 4.26, 5.213], [9.464, 7.474, 0.964], [3.572, 1.408, 0.535], [4.524, 0.89, 4.58], [9.312, 0.74, 1.273], [0.816, 9.612, 7.596], [3.539, 10.334, 7.329], [1.564, 8.357, 4.531], [0.621, 1.546, 6.718], [8.248, 9.54, 2.948], [4.182, 6.354, 1.329], [1.481, 10.227, 0.147], [10.282, 3.241, 8.662], [7.611, 3.344, 8.338], [5.652, 4.344, 7.081]], "Si": [[6.032, 2.954, 7.857], [1.256, 4.329, 1.34], [7.951, 9.654, 4.595], [0.173, 1.847, 5.145], [3.693, 2.863, 1.325], [4.678, 7.859, 1.606], [6.163, 6.683, 9.963], [8.861, 2.596, 9.077], [8.698, 10.075, 9.055], [10.256, 6.639, 10.534], [8.883, 5.745, 3.294], [4.045, 9.269, 8.424], [2.755, 5.022, 6.363]], "Sr": [[8.676, 5.613, 7.274], [4.073, 9.106, 5.202], [2.561, 6.002, 9.458]]}}, "structure_relaxed_by_dft": {"cubic_cell_side_angstrom": 10.661, "positions_angstrom": {"Al": [[5.404, 5.144, 1.786], [8.255, 4.816, 0.357], [5.99, 9.928, 0.13], [1.078, 9.112, 9.323], [1.031, 9.936, 3.855], [8.169, 3.138, 4.344], [7.768, 0.544, 2.38], [5.314, 6.495, 7.49], [1.127, 2.705, 7.979], [2.363, 4.043, 3.987], [2.838, 10.519, 1.189], [5.562, 4.622, 5.183], [9.387, 2.473, 1.507], [5.997, 1.444, 5.241], [1.903, 0.246, 6.999], [6.354, 7.11, 4.133], [9.385, 8.163, 2.591], [3.886, 1.349, 9.344], [10.515, 10.199, 0.899], [2.904, 1.278, 4.064], [0.702, 6.906, 4.902], [10.099, 8.79, 6.716]], "O": [[5.161, 7.977, 3.115], [8.457, 4.892, 4.582], [10.554, 0.665, 4.116], [9.54, 2.76, 5.329], [8.19, 2.316, 2.783], [4.821, 6.11, 9.284], [1.617, 5.388, 5.22], [8.906, 4.788, 1.984], [7.869, 7.017, 3.114], [7.37, 9.77, 9.838], [6.079, 1.632, 6.959], [0.115, 9.27, 2.381], [8.766, 9.202, 7.716], [2.613, 3.824, 0.512], [9.15, 5.67, 9.804], [5.933, 6.333, 5.73], [1.577, 2.598, 4.628], [2.289, 1.487, 8.555], [4.693, 10.363, 9.548], [7.374, 0.529, 4.541], [5.861, 8.013, 0.326], [1.715, 4.967, 2.71], [5.041, 8.292, 7.639], [10.209, 6.685, 3.524], [2.122, 0.096, 5.234], [0.341, 3.022, 1.484], [3.509, 6.246, 7.012], [7.002, 6.728, 8.575], [10.015, 9.694, 9.932], [9.406, 9.256, 5.161], [5.003, 2.634, 9.07], [6.472, 3.106, 4.8], [6.766, 8.65, 5.021], [3.244, 2.736, 2.89], [8.563, 3.084, 0.004], [2.062, 4.119, 7.514], [0.492, 7.434, 9.478], [3.882, 9.164, 1.194], [8.81, 1.035, 8.816], [5.132, 3.529, 1.282], [2.3, 0.157, 2.797], [0.686, 5.539, 0.429], [10.433, 7.094, 6.392], [2.803, 8.542, 9.15], [6.315, 0.26, 1.487], [5.794, 5.37, 3.471], [6.679, 5.592, 0.479], [3.736, 4.256, 5.204], [9.465, 7.482, 0.97], [3.567, 1.403, 0.534], [4.523, 0.894, 4.583], [9.298, 0.732, 1.268], [0.818, 9.605, 7.584], [3.539, 10.323, 7.316], [1.575, 8.348, 4.522], [0.629, 1.55, 6.717], [8.234, 9.535, 2.943], [4.168, 6.339, 1.326], [1.481, 10.206, 0.147], [10.271, 3.238, 8.659], [7.597, 3.356, 8.338], [5.639, 4.35, 7.07]], "Si": [[6.022, 2.964, 7.857], [1.257, 4.325, 1.33], [7.942, 9.64, 4.593], [0.175, 1.844, 5.144], [3.698, 2.86, 1.321], [4.667, 7.847, 1.599], [6.162, 6.674, 9.947], [8.846, 2.598, 9.074], [8.682, 10.069, 9.043], [10.242, 6.638, 10.524], [8.871, 5.743, 3.301], [4.049, 9.261, 8.416], [2.755, 5.018, 6.356]], "Sr": [[8.687, 5.611, 7.264], [4.073, 9.089, 5.195], [2.559, 6.0, 9.443]]}}, "run_times": ["melt and quench on the learned potential PET-MAD-S 1.6 (with VASP's single points, to correct its pressure), 6 runs (97 to 100 atoms): 2,839 to 3,042 s each on 4 vCPUs (Intel Xeon).", "r²SCAN+rVV10 relaxation in VASP, 6 runs (97 to 100 atoms): 169 to 435 s each on 16 vCPUs (AMD EPYC, Intel Xeon).", "r²SCAN response to a field in VASP, 4 runs (97 to 100 atoms): 536 to 1,272 s each on 16 vCPUs (AMD EPYC, Intel Xeon).", "r²SCAN+rVV10 force constants in VASP, 4 runs (97 to 100 atoms): 518 to 617 s each on 16 vCPUs (AMD EPYC, Intel Xeon).", "r²SCAN+rVV10 elastic constants in VASP, 6 runs (97 to 100 atoms): 568 to 1,647 s each on 16 vCPUs (AMD EPYC, Intel Xeon).", "HSE06 levels in VASP, 4 runs (97 to 100 atoms): 119 to 171 s each on 16 vCPUs (AMD EPYC, Intel Xeon).", "r²SCAN optical spectrum in VASP, 4 runs (97 to 100 atoms): 369 to 944 s each on 16 vCPUs (AMD EPYC, Intel Xeon)."]}